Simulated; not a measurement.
{"formula": "CdAlBiTe", "space_group": "R3m", "property": "piezoelectric response", "method": {"name": "r²SCAN+rVV10, from the Berry phases and stresses of strained cells, the Born charges and the vibrations at Γ, at 0 K, with the response to a field in r²SCAN", "program": "dft", "known_error": "In our tests of r²SCAN on three crystals like wurtzite, d₃₃ was 2 to 20% from the measured one, and a soft crystal's coefficients, or those whose electrons' and atoms' parts largely cancel, can be much further off."}, "notes": ["The coefficients are the independent ones of one domain, in Voigt's notation, with x along a and y in the plane of a and b. e is for a held strain, and d for a free crystal.", "The remaining notes are on the crystal's structure and ground state.", "Without spin–orbit coupling, the gap in r²SCAN+rVV10 of a compound of Pb, Bi or Po can be far wider than the real one, as it is in PbTe and Bi₂Te₃.", "With spin–orbit coupling a gap in r²SCAN+rVV10 is usually too narrow, so it needn't be nearer the real one than the gap without."], "caution": "Some of these results are doubtful; see the notes after them.", "values": {"largest_longitudinal_e_C_per_m2": 0.1, "largest_longitudinal_d_pC_per_N": 1.7, "largest_shear_d_pC_per_N": 3.0, "size_of_hydrostatic_d_pC_per_N": 0.9, "largest_longitudinal_g_mV_m_per_N": 13.8, "largest_thickness_coupling_k2_percent": 0.1, "largest_shear_thickness_coupling_k2_percent": 0.2, "largest_clamped_film_e31f_C_per_m2": 0.07, "largest_harvesting_figure_GPa": 0.0, "e_C_per_m2": {"e15": 0.04, "e22": 0.06, "e31": 0.05, "e33": 0.01}, "d_pC_per_N": {"d15": 1.7, "d22": 1.2, "d31": 0.6, "d33": -0.2}, "elastic_constants_GPa": {"C11": 73.3, "C12": 30.4, "C13": 26.9, "C33": 84.1, "C44": 16.7, "C14": -6.2}}, "structure": {"cell": {"a": 4.522, "c": 22.387}, "sites": [["Cd", "3a", 0, 0, 0], ["Al", "3a", 0, 0, 0.4989], ["Bi", "3a", 0, 0, 0.1271], ["Te", "3a", 0, 0, 0.6175]], "relaxed_in": "r²SCAN+rVV10", "starting_structure": "a calculated one, made by putting other elements into a structure from the Materials Project or the Crystallography Open Database and relaxing it with the learned potential PET-OMat"}, "ground_state": {"method": "r²SCAN+rVV10", "program": "dft", "energy_above_hull_meV_per_atom": 13, "magnetic_order": "none"}, "notes_on_the_results": {"notes": ["The longitudinal e is largest in size along (x, y, z) = (0.00, 0.91, 0.42), at +0.10 C/m². Of that, +0.74 comes from the electrons with the atoms held, and −0.64 from the atoms' shifts.", "A plate's most nearly longitudinal thickness vibration has a coupling k² of up to 0.1%, with the plate's normal along (x, y, z) = (0.00, 0.90, 0.43). Along it, the static permittivity with the cell held is 13.9, and the stiffness against stretching is 78 GPa. A shear thickness vibration's k² is up to 0.2%, with the normal along a.", "In a film that its substrate holds in the plane, the transverse coefficient e₃₁,f, which is the charge on its faces for a stretch in the plane, is up to 0.07 C/m² in size, with the film's normal along (x, y, z) = (0.00, 0.97, 0.24). The harvesting figure e₃₁,f²/ε is under 0.1 GPa.", "In size, the largest longitudinal d is 1.7 pC/N, along (x, y, z) = (0.00, 0.93, 0.37). The largest voltage coefficient g of a plate with electrodes on its faces, which is d over the free crystal's permittivity, both along its normal, is 13.8 mV m/N, along (x, y, z) = (0.00, 0.93, 0.37). The largest shear coefficient of any cut is 3.0 pC/N in size, with the field along a, and the shear in a plane that contains the field. The hydrostatic coefficient, which is the polarisation that an equal pressure on all sides gives, is 0.9 pC/N in size. For a field along the polar axis, in whichever sense gives the larger result, the least of the three principal strain coefficients is −0.2 pC/N. That is no further from zero than its error of 0.8 pC/N, so its sign isn't settled.", "The electrons' and the atoms' parts largely cancel, so e and the figures that follow from it are rough.", "Spin–orbit coupling closes the gap in r²SCAN+rVV10, so these values, which leave it out, may be far off."]}, "run_times": {"this_property": ["r²SCAN+rVV10 finite-difference Γ-point phonons with their ground state (4 atoms, 256 k-points): 50 s on 16 vCPUs (AMD EPYC).", "r²SCAN DFPT permittivity and Born charges with their ground state (4 atoms, 256 k-points, 2,592-point k-mesh for the field's response in a reduced basis): 5.3 min on 16 vCPUs (AMD EPYC).", "r²SCAN+rVV10 single point with Berry-phase polarisation (4 atoms, 10×10×10 k-mesh): 46 s on 4 vCPUs (AMD EPYC).", "r²SCAN+rVV10 single point with Berry-phase polarisation, 4 runs (4 atoms, 10×10×10 k-mesh): 16 to 53 s each on 16 vCPUs (AMD EPYC), summing to 1.8 min.", "Together these used 2.1 vCPU-hours."]}}